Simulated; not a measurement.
{"fragment": "C2H2", "formula": "C2H2", "face": "Co(0001)", "about": "Part of a network of reactions for the thermal atomic layer deposition of Co on itself. The slab was cut from the crystal at rev-vdW-DF2's lattice (a = 2.478, c = 4.003 Å), and is 6.0 Å thick, with its lowest 50% of atoms held. It's a magnet in rev-vdW-DF2, with up to 1.7 μB on an atom, and the learned potentials that proposed its structures take no spin. In rev-vdW-DF2's tests of this slab with Cl, CO and an adatom, a finer k-mesh than the energies' moved an energy of adsorption by up to 0.02 eV (1.2%), a wider cell (where the site was the same) by 0.01 eV (0.7%), and more held layers by 0.02 eV (0.9%), where the percentages are of those energies' mean size. r²SCAN+rVV10 makes the clean slab a stronger magnet than rev-vdW-DF2 does (1.80 μB an atom against 1.67), and can stand apart on it: counted from CH₄ and H₂, it puts a C atom 0.67 eV higher, against at most 0.13 on the pure metals without spin.", "method": "Plane-wave PAW DFT. rev-vdW-DF2 made the structures and vibrations, from starts that learned potentials proposed, and r²SCAN+rVV10, optB88-vdW and RPBE are single points on those structures. optB88-vdW is close kin to rev-vdW-DF2, so their agreement shows little, and RPBE has no dispersion, so it binds large fragments too weakly. A star marks what is adsorbed. Each fragment is alone in its cell on a clean face, where a film that grows is crowded and rough. Energies are electronic, with no zero-point energy unless they say so. The slab is Co64, with its lowest 32 atoms held, in a cell of 0.85 nm² by 22.5 Å, with a dipole correction. Its k-mesh is 2×2 shifted for structures and 3×3 shifted for energies, which are extrapolated from a Gaussian smearing of 0.2 eV. Each energy had a search for lower electronic states. rev-vdW-DF2's also tested for a magnet, and the other methods have spin only where it found one. Free molecules and solids were relaxed in rev-vdW-DF2 too, in cells and meshes of their own, and each method has one cutoff for them and the slab. Atoms count as bonded within 1.22 times the sum of their covalent radii plus 0.1 Å, and hollows of different stacking aren't told apart. Wavenumbers are with the slab held still, so by the reduced mass the stretch of a bond to one of its atoms is too low, by up to about half where that atom is much the lighter.", "search": "The learned potential PET-MAD relaxed 40 starts, which were made by docking it at random sites. It then tried 16 changes to the lowest. Another learned potential relaxed 96 more starts. DFT relaxed 1 of the proposed structures.", "known_errors": ["Against 9 binding energies of H, O and small molecules on Ru, Rh and Ir, derived from measurements, the mean absolute error was 0.33 eV (29% of the mean size) in rev-vdW-DF2, 0.49 (43%) in r²SCAN+rVV10, 0.33 (29%) in optB88-vdW and 0.29 (25%) in RPBE. In rev-vdW-DF2, all of them were too strong. RPBE's error is mostly that of NH₃ and two alkanes, which it binds too weakly or not at all. In rev-vdW-DF2, 7 differences between them of over 0.2 eV (0.61 on average) were 25% off, and 100% had the right sign. So rev-vdW-DF2 missed our pass mark (0.2 eV and 25%, with differences under 50% off and 85% right in sign). Trends between faces are barely tested. No measured case had a halogen, a precursor or a large ligand, or was on Mo or a compound.", "A random 75 early fragments were searched again, about three times as hard and from another seed. In rev-vdW-DF2 that found a state over 0.1 eV lower (3% of a mean formation energy) in 6 of them, by at most 0.8 eV. The larger ones among them had had about 50 to 65 starts on PET-MAD, where later ones have 112."], "adsorption_energy_eV": {"reaction": "C2H2(g) → C2H2*", "rev-vdW-DF2": -2.94, "r²SCAN+rVV10": -3.12, "optB88-vdW": -2.76, "RPBE": -2.08, "range": "1.04 eV, 38% of their mean size (0.36 eV without RPBE)", "signs": "agree"}, "formation_energy_eV": {"reaction": "2 CH4(g) → C2H2* + 3 H2(g)", "rev-vdW-DF2": 1.56, "r²SCAN+rVV10": 1.79, "optB88-vdW": 1.67, "RPBE": 2.46, "range": "0.90 eV, 48% of their mean size (0.23 eV without RPBE)", "signs": "agree"}, "desorption": {"about": "Whole, by detailed balance with an ideal gas, assuming that every collision sticks with no barrier, on 15 sites a nm². It may react sooner. The adsorbate's atoms vibrate harmonically on a rigid slab, with imaginary modes and those under 50 cm⁻¹ raised to that, which understates the entropy of what is loosely bound.", "°C": [200, 300, 400], "rev-vdW-DF2_zero_point_change_on_adsorbing_eV": 0.05, "free_energy_of_adsorption_at_10_Pa_eV": {"rev-vdW-DF2": [-1.71, -1.46, -1.2], "r²SCAN+rVV10": [-1.89, -1.63, -1.38], "optB88-vdW": [-1.53, -1.28, -1.02], "RPBE": [-0.85, -0.59, -0.34]}, "log10_rate_constant_per_s": {"rev-vdW-DF2": [-14.0, -8.7, -4.9], "r²SCAN+rVV10": [-15.9, -10.2, -6.2], "optB88-vdW": [-12.1, -7.1, -3.5], "RPBE": [-4.8, -1.1, 1.6], "range": [11.1, 9.1, 7.8], "range_without_RPBE": [3.8, 3.1, 2.7]}}, "in_rev-vdW-DF2": {"bonded": "C to 3 Co (×2)", "bonds_to_the_slab_Å": {"C1–Co(s)": [1.99, 2.02, 2.03], "C3–Co(s)": [2.0, 2.03, 2.03]}, "own_bonds_Å": {"C1–H2": 1.1, "C1–C3": 1.4, "C3–H4": 1.1}, "bader_charge_e": -0.72, "bader_charges_e": {"C1": -0.44, "H2": 0.08, "C3": -0.44, "H4": 0.08}, "work_function_eV": {"clean": 5.21, "with_it": 4.73}, "d_band_centre_of_the_bonded_atoms_when_clean_eV": -1.39, "moment_of_the_cell_μB": {"clean": 106.89, "with_it": 105.36}, "largest_move_of_a_slab_atom_Å": 0.11, "wavenumbers_cm-1": "268 289 297 429 461 704 811 834 1054 1202 2965 2985", "structure_Å": "C1 0.00 0.00 1.42; H2 0.00 0.61 2.34; C3 0.00 -1.40 1.44; H4 0.00 -1.97 2.38; Co(s) -1.33 -0.72 0.07; Co(s) 1.33 -0.72 0.07; Co(s) 0.00 1.43 0.04; Co(s) 0.00 -2.83 0.06"}, "run_times": ["a search for a fragment's poses with the learned potential PET-MAD (68 atoms): 91 s on 16 vCPUs (Intel Xeon).", "relaxations with a learned potential, and not DFT (68 atoms): 4 s on one shared H100.", "rev-vdW-DF2 relaxation of a slab, 2 runs (64 to 68 atoms): 82 to 694 s each on 16 vCPUs (Intel Xeon).", "rev-vdW-DF2 single point on a slab, with a search for lower electronic states, 3 runs (64 to 68 atoms): 138 to 294 s each on 16 vCPUs (AMD EPYC, Intel Xeon).", "r²SCAN+rVV10 single point on a slab, with a search for lower electronic states, 2 runs (64 to 68 atoms): 241 to 763 s each on 16 vCPUs (AMD EPYC, Intel Xeon).", "optB88-vdW single point on a slab, with a search for lower electronic states, 2 runs (64 to 68 atoms): 262 to 277 s each on 16 vCPUs (Intel Xeon).", "RPBE single point on a slab, with a search for lower electronic states, 2 runs (64 to 68 atoms): 124 to 134 s each on 16 vCPUs (AMD EPYC).", "rev-vdW-DF2 force constants of an adsorbate by finite differences in the DFT code (68 atoms): 1,773 s on 16 vCPUs (Intel Xeon)."]}